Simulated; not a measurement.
{"formula": "Ti3NbCo", "space_group": "C2/m", "property": "magnetocrystalline anisotropy and orbital moments", "method": {"name": "r²SCAN with spin–orbit coupling, in the projected form, by second variation, summed by tetrahedra", "program": "dft", "known_error": "On 20 ferromagnetic metals in our tests, given their measured structures and orders, it had the measured easy direction for 16 and the anisotropy constant within a factor of two for 10, but another order can reverse its sign. r²SCAN has no unique form for spins that can tilt. On 60 random magnets with small cells, in the DFT code but with smearing, older PAW data and coarser k-meshes, the spin–orbit part in its multicollinear form, which we trust less, differed from the projected form's by a median of 21%, and had the other sign for 6. In the projected form, second variation came within 10% of self-consistent runs for 56 of the 58 of those that had both."}, "notes": ["The anisotropy is for 0 K, and includes the dipolar energy. We haven't tested the orbital moments against measurements.", "An element's sites are numbered as they come in the structure.", "The remaining notes are on the crystal's structure and ground state.", "r²SCAN puts the magnetic metals Cr, Fe and Co too low in energy beside many of their compounds, so one that has been made can seem unstable, most of all where that element is among its competing phases.", "r²SCAN can give a metal moments that are too large, or that the real one lacks, and can choose the wrong order."], "structure": {"cell": {"a": 15.87, "b": 3.021, "c": 6.758, "beta": 103.17}, "sites": [["Ti", "4i", 0.0018, 0, 0.2209], ["Ti", "4i", 0.1878, 0, 0.878], ["Ti", "4i", 0.2002, 0, 0.327], ["Nb", "4i", 0.3995, 0, 0.4521], ["Co", "4i", 0.4017, 0, 0.9433]], "relaxed_in": "r²SCAN", "starting_structure": "a calculated one from the Alexandria database"}, "values": {"anisotropy_constant_MJ_per_m3": 0.046, "anisotropy_energy_meV_per_magnetic_atom": 0.022, "easy_axis": "[1 0 0.42]", "hard_axis": "[0.02 0 1]", "direction_is_clear_of_the_k_point_error": true, "spin_magnetisation_T": 0.08, "orbital_moments_μB": {"spins along [1 0 0.42]": {"Ti1": -0.011, "Ti2": -0.005, "Ti3": -0.006, "Co": 0.044}, "spins along b": {"Ti1": -0.009, "Ti2": -0.005, "Ti3": -0.008, "Co": 0.044}}}, "ground_state": {"method": "r²SCAN", "program": "dft", "energy_above_hull_meV_per_atom": 65, "magnetic_order": "ferromagnetic"}, "notes_on_the_results": {"notes": ["Spin–orbit coupling is added to the collinear state by second variation. In r²SCAN the spin moments within atomic spheres are Ti1 −0.14, Ti2 −0.07, Ti3 −0.16, Nb −0.03, Co 1.33 μB.", "The easiest direction is [1 0 0.42]. Spins along b cost 0.0224 meV per magnetic atom more, and along [0.02 0 1], the hardest, 0.0566. The barrier between the first two is K = 0.046 MJ/m³, to within about 0.012 from the k-points and how they are summed.", "In meV per magnetic atom, the energy along b less that along [1 0 0.42] is made of +0.0211 from spin–orbit coupling in second variation with smearing, +0.0053 from removing the smearing and −0.0040 from the dipolar fields between the atoms (without a sample's shape). Half the change in each element's spin–orbit energy is Ti +0.0004, Nb +0.0145, Co +0.0061. That splits what two elements cause together equally between them, and would add up to the first part if second order were exact.", "Orbital moments are means over a site's atoms, projected on orthogonalised (Löwdin) atomic orbitals, in second variation, and positive where parallel to the atom's spin.", "The anisotropy field 2|K|/M would be 1.35 T and the hardness 2.82, but no field, magnetic hardness or energy product is given as a value where μ₀M is under 0.2 T.", "The dipolar part is summed over the spin density of the run without spin–orbit coupling. It leaves out each atom's field on itself, taking an atom to be all the points that lie nearest to it. With touching spheres as the atoms, it would be −0.0037 meV per magnetic atom, in place of −0.0040.", "In its projected form, r²SCAN sees the spin density only along the direction that is being tested, so a tilt of the spins away from that direction has no exchange field.", "The finest k-mesh has 2,304 points. The directions' energies are summed on it by tetrahedra, which have no smearing but converge more slowly with the k-mesh. The density, the spin and orbital moments and the elements' shares have a Gaussian smearing of 0.1 eV. The PAW data and the cutoff, of 561 eV, are the defaults of the DFT code."]}, "run_times": {"this_property": ["r²SCAN single point (10 atoms, 288 k-points, spin-polarised): 24 s on 8 vCPUs (Intel Xeon).", "NumPy and SciPy, dipolar sum over the spin density: 4 s on 8 vCPUs (Intel Xeon).", "r²SCAN single point with force-theorem magnetic anisotropy, continued from the converged state (10 atoms, 288 k-points, 2,304-point k-mesh for the non-self-consistent bands, spin-polarised): 3.8 min on 8 vCPUs (Intel Xeon).", "Together these used 34 vCPU-minutes."]}}